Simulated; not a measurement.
{"formula": "ZrAu6Al2", "space_group": "P-3m1", "property": "Mössbauer parameters", "of": {"nucleus": "197Au"}, "method": {"name": "r²SCAN", "program": "dft", "known_error": "Those of linear gold(I) were 11 to 38% too small, and those of square-planar gold(III) up to 1.9 mm/s off, most of all where the measured one is near zero."}, "notes": ["Spin–orbit coupling is left out, which can move the gradients at and beside Au. In our tests it moved some heavy elements' by next to nothing, and Bi's in Bi₂Se₃ by over half.", "The line was fitted to shifts from −1.47 to +2.45 mm/s, so one outside that range may be further off."], "values": {"sites": {"Au1": {"isomer_shift_mm_per_s": null, "quadrupole_splitting_mm_per_s": -0.21, "Vzz_1e21_V_per_m2": -1.97, "asymmetry": 0, "Vzz_axis": "along c (towards a neighbouring Zr)"}, "Au2": {"isomer_shift_mm_per_s": null, "quadrupole_splitting_mm_per_s": 2.15, "Vzz_1e21_V_per_m2": 20.3, "asymmetry": 0, "Vzz_axis": "along c"}, "Au3": {"isomer_shift_mm_per_s": null, "quadrupole_splitting_mm_per_s": 2.54, "Vzz_1e21_V_per_m2": 23.9, "asymmetry": 0, "Vzz_axis": "along c (towards a neighbouring Al)"}}}, "structure": {"cell": {"a": 4.524, "c": 9.051}, "sites": [["Zr", "1a", 0, 0, 0], ["Au", "2c", 0, 0, 0.3224], ["Au", "2d", "1/3", "2/3", 0.1479], ["Au", "2d", "1/3", "2/3", 0.5262], ["Al", "2d", "1/3", "2/3", 0.8073]], "relaxed_in": "r²SCAN", "starting_structure": "a calculated one from the Alexandria database"}, "ground_state": {"method": "r²SCAN", "program": "dft", "energy_above_hull_meV_per_atom": 97, "magnetic_order": "none"}, "notes_on_the_results": {"notes": ["The parameters are for atoms at rest. Velocities are for the γ ray of 77.3 keV. The splitting has the sign of eQVzz, for the ground level's tabulated quadrupole moment Q of +547 mb (Stone, IAEA, INDC(NDS)-0833, 2021). A site's number counts its element's sites in the structure's order.", "At Au1 the isomer shift comes out as +0.42 mm/s.", "At Au2 the isomer shift comes out as +4.39 mm/s.", "At Au3 the isomer shift comes out as +1.78 mm/s.", "By Löwdin's projections in the DFT code, Au1's d orbitals hold 9.69 electrons, and dxy + dx²−y² − (dxz + dyz)/2 − dz² is +0.03, with z along the axis of Vzz; Au2's d orbitals hold 9.59 electrons, and dxy + dx²−y² − (dxz + dyz)/2 − dz² is −0.08, with z along the axis of Vzz; Au3's d orbitals hold 9.72 electrons, and dxy + dx²−y² − (dxz + dyz)/2 − dz² is +0.03, with z along the axis of Vzz. These counts move charge from anions to cations, so they compare only between sites with like neighbours, and to about 0.03 electron. A positive imbalance makes Vzz more positive, but uneven p orbitals, which aren't counted, often outweigh it.", "The isomer shift is against a source in Pt, from the density at the nucleus by a straight line that is fitted to the measured shifts of 12 sites. It misses those by nearly a fifth of their range, so the shift isn't given as a value."]}, "run_times": {"this_property": ["r²SCAN single point with electric field gradients (9 atoms, 2,916 k-points): 69 s on 4 vCPUs (Intel Xeon).", "r²SCAN single point with electric field gradients on a coarser k-mesh as a check (9 atoms, 1,344 k-points): 74 s on 4 vCPUs (Intel Xeon).", "r²SCAN single point (9 atoms, 726 k-points): 30 s on 4 vCPUs (Intel Xeon).", "Together these used 12 vCPU-minutes."]}}